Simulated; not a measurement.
{"formula": "Na2SrGeS4", "space_group": "R3c", "property": "relaxed structure and ground state", "method": {"name": "RPBE", "program": "dft", "in_general": "The crystal is relaxed with density functional theory in a plane-wave PAW code, using RPBE, a GGA functional, with spin. DFT starts from a learned potential's guess (PET-MAD or PET-OMat) where that lies near the starting structure, and from the starting structure too where the guess goes far. A few collinear magnetic orders are tried wherever a moment survives, and the relaxation keeps the starting symmetry unless such an order lowers it. All this is at 0 K, for perfectly ordered crystals, without zero-point energy, spin–orbit coupling, a Hubbard U or long-range dispersion forces."}, "structure": {"cell": {"a": 24.378, "c": 7.128}, "sites": [["Na", "18b", 0.0075, 0.4648, 0], ["Na", "18b", 0.069, 0.3581, 0.8016], ["Sr", "18b", 0.1448, 0.0121, 0.2682], ["Ge", "18b", 0.0001, 0.1912, 0.7713], ["S", "18b", 0.0014, 0.2512, 0.5266], ["S", "18b", 0.0093, 0.1083, 0.6746], ["S", "18b", 0.0719, 0.2538, 0.9848], ["S", "18b", 0.1858, 0.4277, 0.6016]], "relaxed_in": "RPBE", "starting_structure": "a measured one from the Crystallography Open Database", "before_relaxation": {"space_group": "R3c", "cell": {"a": 23.543, "c": 6.946}, "sites": [["Na", "18b", 0.0043, 0.465, 0], ["Na", "18b", 0.0636, 0.3544, 0.8247], ["Sr", "18b", 0.1475, 0.0087, 0.2852], ["Ge", "18b", 0.0008, 0.1892, 0.7867], ["S", "18b", 0.0023, 0.2504, 0.5418], ["S", "18b", 0.0067, 0.1022, 0.6912], ["S", "18b", 0.0779, 0.2486, 0.9951], ["S", "18b", 0.1849, 0.4273, 0.6203]]}}, "values": {"volume_Å3_per_atom": 25.47, "density_g_per_cm3": 2.73, "formation_energy_eV_per_atom": -1.146, "band_gap_eV": 2.6, "least_direct_gap_eV": 2.6, "magnetic_order": "none"}, "measured": ["Measured at an unlisted temperature: a = 23.543 Å and c = 6.946 Å (Wu et al., Chemical Science, 2019; COD 1550650). The relaxed volume is 10.0% larger. In the measured cell, the relaxed fractional coordinates put every atom within 0.23 Å of its measured place. One Na atom's 2 nearest Na in the measured crystal lie at a mean of 3.26 Å, and in the relaxed one the same atoms lie at a mean of 3.49 Å. Either the calculation or the measurement may be at fault, since published coordinates are often much less sure than the cell."], "notes_on_the_results": {"notes": ["Relaxed Na₂SrGeS₄: space group R3c, 48 atoms in the primitive cell, 25.47 Å³ per atom, 2.73 g/cm³", "Neighbours: Na1 has 6 S at 2.89 to 3.17 Å [NaS₆ octahedron, angles 76 to 99°]. Na2 has 6 S at 2.86 to 3.47 Å. Sr has 7 S at 3.05 to 3.31 Å. Ge has 4 S at 2.24 to 2.27 Å [GeS₄ tetrahedron, angles 103 to 115°]. S1 has 1 Ge at 2.27 Å, 5 Na (4 at 2.95 to 3.08 and 1 at 3.47 Å) and 1 Sr at 3.30 Å. S2 has 1 Ge at 2.25 Å and 3 Sr (1 at 3.05, 1 at 3.12 and 1 at 3.13 Å). S3 has 1 Ge at 2.24 Å, 4 Na at 2.89 to 3.15 Å and 1 Sr at 3.31 Å. S4 has 1 Ge at 2.26 Å, 3 Na (1 at 2.86, 1 at 2.89 and 1 at 3.17 Å) and 2 Sr at 3.16 and 3.20 Å. The shortest Na–Na distance is 3.49 Å, Na–Ge 3.53 Å, Sr–Ge 3.77 Å and Na–Sr 3.79 Å.", "DFT ends in this structure both from the starting structure and from a learned potential's guess.", "Formation energy: −1.146 eV per atom, from bcc Na (space group Im-3m), fcc Sr (space group Fm-3m, ferromagnetic in RPBE, unlike the real metal), Ge (space group Fd-3m) and orthorhombic S₈ (space group Fddd).", "Magnetism: no moments survive from a start with parallel spins.", "Band gap (RPBE): 2.60 eV, direct, at Γ."]}, "run_times": {"this_calculation": ["The learned potential PET-MAD, first guess at the structure, which DFT may not use (48 atoms): 16 s on 4 vCPUs (Intel Xeon).", "RPBE single point, 2 runs (48 atoms, 8 k-points, spin-polarised): 56 to 57 s each on 4 vCPUs (AMD EPYC).", "RPBE single point (48 atoms, 54 k-points): 41 s on 16 vCPUs (Intel Xeon).", "RPBE relaxation, 2 runs (48 atoms, 6 steps): 26 s (8 k-points) and 80 s (7 k-points) on 16 vCPUs.", "RPBE single point with band energies (48 atoms, 8 k-points, bands at 26 k-points): 98 s on 16 vCPUs (Intel Xeon).", "RPBE single point with band energies (48 atoms, 8 k-points, bands at 3 k-points): 59 s on 4 vCPUs (Intel Xeon).", "Together these used 78 vCPU-minutes."]}}